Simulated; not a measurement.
{"formula": "InAl3Sb4", "space_group": "P-43m", "property": "point defect", "of": {"defect": "Ce on In's site"}, "method": {"name": "r²SCAN+rVV10 supercell at one k-point, searched from several starting structures in PBEsol, corrected for its size, and set against HSE06's band edges", "program": "VASP 6.6.1, with our DFT code for the band edges and the permittivity, our DFT code for the search for higher spins, and pydefect 0.10.1 for the correction", "known_error": "Levels of a 4f shell weren't checked against measurement, but in r²SCAN Eu's lay 1.1 and 2.9 eV nearer the valence band, in two crystals, than an empirical model of spectra puts them; formation energies were 0.5 eV off for Schottky and Frenkel pairs, nearly all in halides, and a like calculation of neutral oxygen vacancies was 0.8 eV off."}, "notes": ["Charges from +2 to −3 were calculated, in a supercell of 48 atoms whose images lie 10.8 Å apart. There, at one mean-value k-point, away from Γ, VASP relaxed 22 defect structures with PBEsol, and then, with r²SCAN+rVV10, the best at each charge that the defect held. A relaxation stops, often at its first step in the second functional, once it is predicted to gain under 4 meV more in the first or 8 meV in the second, and that gain is counted. One that runs out of steps may have up to 50 meV left. The size correction (after Kumagai and Oba) uses a static permittivity of 12.5.", "Where Ce has a partly filled d or f shell, its levels are less sure, since r²SCAN misplaces such a shell. Spin–orbit coupling is left out, though it is strong in the f shell of Ce.", "The remaining notes are on the crystal's structure and ground state.", "Without spin–orbit coupling, a narrow gap in r²SCAN+rVV10 of a compound of Sb, Te, Hg or Tl can be too wide as well as too narrow.", "With spin–orbit coupling a gap in r²SCAN+rVV10 is usually too narrow, so it needn't be nearer the real one than the gap without."], "structure": {"cell": {"a": 6.245}, "sites": [["In", "1a", 0, 0, 0], ["Al", "3c", 0, 0.5, 0.5], ["Sb", "4e", 0.2582, 0.2582, 0.2582]], "relaxed_in": "r²SCAN+rVV10", "starting_structure": "an ordered model of a disordered alloy, made by putting other elements into a structure from the Materials Project or the Crystallography Open Database and relaxing it with the learned potential PET-OMat"}, "values": {"host_band_gap_eV": 1.51, "stable_charges": [1, 0, -1], "transition_levels": [{"charges": "+1/0", "above_valence_band_eV": 0.03, "below_conduction_band_eV": 1.47}, {"charges": "0/-1", "above_valence_band_eV": 1.31, "below_conduction_band_eV": 0.19}], "formation_energy_with_fermi_level_at_valence_band_top_eV": {"+2": 2.89, "+1": 2.52, "0": 2.55, "-1": 3.87, "-2": 5.58, "-3": 7.74}, "formation_energy_with_fermi_level_in_mid_gap_eV": 2.55, "growth_for_these_energies": {"favours_the_defect": "most", "chemical_potentials_from_elements_at_0_K_eV": {"Ce": -2.32, "In": 0.0}, "in_equilibrium_with": ["the phases into which the crystal would decompose, in its place", "solid AlSb from the Materials Project", "solid CeSb from the Materials Project"]}, "unpaired_electrons": {"+1": null, "0": 1, "-1": 2}, "capture_of_a_carrier": {"charge_before": -1, "captures": "hole", "zero_phonon_line_eV": 1.31, "relaxation_energy_eV": 0.12, "mean_phonon_energy_meV": 25, "huang_rhys_factor": null, "classical_barrier_to_nonradiative_capture_eV": null, "emission_peak_if_radiative_eV": 1.2, "emission_width_at_300_K_eV": 0.19}}, "ground_state": {"method": "r²SCAN+rVV10", "program": "our DFT code", "energy_above_hull_meV_per_atom": 6, "magnetic_order": "none"}, "notes_on_the_results": {"notes": ["Aligned by the mean electrostatic potential, HSE06's valence-band top lies 0.18 eV below r²SCAN+rVV10's, and its conduction-band bottom 0.16 eV above r²SCAN+rVV10's, whose gap is 1.17 eV with the supercell's settings. These values leave out spin–orbit coupling, which narrows the ground state's gap by 0.21 eV. Unless it is said below, a deep level stays put while those edges move, so its depth changes by that edge's shift.", "At a charge of +1, it has 6 Sb at 3.00 to 3.35 Å and 3 Al at 3.11 Å, where In had 4 Sb at 2.79 Å, and lies 2.2 Å off the site. At a charge of 0, with one unpaired electron and 96% of the atoms' spin on one Ce, it has 6 Sb at 3.00 to 3.49 Å and 3 Al at 3.17 to 3.20 Å, where In had 4 Sb at 2.79 Å, and lies 2.0 Å off the site. At a charge of −1, with two unpaired electrons and 89% of the atoms' spin on one Ce, it has 6 Sb at 3.03 to 3.43 Å and 3 Al at 3.04 to 3.12 Å, where In had 4 Sb at 2.79 Å, and lies 2.2 Å off the site.", "These energies put the crystal 6 meV per atom above its competing phases of other formulas, which is within the functional's error, so it is taken as level with them, which narrows the chemical potentials' range or fixes them.", "Where a closed shell's last filled and first empty orbitals lay close in energy and were at least partly localised, our DFT code relaxed it in r²SCAN+rVV10 both without spin and as a triplet. For the charge of +1, where they lay 0.46 eV apart, the triplet was then relaxed in VASP too, and there it lies 0.10 eV higher than the closed shell. So the spin at +1 is unsure in r²SCAN+rVV10. For the charge of −1, where they lay 0.19 eV apart, the triplet was then relaxed in VASP too, and there it lies 0.55 eV lower than the closed shell, and so takes its place. For the charge of −3, where they lay 0.22 eV apart, the triplet was then relaxed in VASP too, and there it lies 0.24 eV lower than the closed shell once the spread carriers have moved with the band edges (0.40 eV lower before), and so takes its place. The same test on that triplet gave a quintet, which lies 0.38 eV higher than the triplet once the spread carriers have moved with the band edges (0.22 eV higher before). No state with opposed spins and no net moment was sought.", "At a charge of −1 the defect can capture a hole from the valence-band top, which frees 1.31 eV. The atoms then move, and give 0.12 eV to phonons, so the emission peaks at 1.20 eV. By the forces that set off that motion, the phonons' mean energy is 25 meV. That makes the band 0.13 eV wide at half its height in the cold, and 0.19 eV at 300 K. The classical barrier to capture and the Huang–Rhys factor are too sensitive to the small forces that were left on the initial structure to be given. Any error in HSE06's gap passes into these energies. Stiff modes rule the phonons' mean energy, so a Huang–Rhys factor made from it would be a lower bound. This isn't the light of a transition within Ce's own d or f shells, which wasn't calculated. In our tests in GaN, this method's emission peaks were 0.15 to 0.9 eV too low.", "At a charge of +2 and −3, where it isn't stable, the last carriers may be the band's own, which only so small a cell holds near the defect. The level (+1/0) lies inside r²SCAN's own valence band, and would leave the gap if it moved with that edge to HSE06's. The level (+1/0) lies so near the valence-band top that the charge +1 may not be stable. Each charge's spin was chosen in PBEsol, unless a triplet was run as above, and at a k-point that splits degenerate levels, so a higher one may be the true one. At a charge of +1, 0 and −1 it has moved so far that it is really an interstitial beside a vacancy. Only the nearest neighbours are listed, so longer bonds may be left out."]}, "run_times": {"this_property": ["Our DFT code, r²SCAN single point, 2 runs (8 atoms): 6 s (54 k-points) and 9 s (256 k-points) on 4 vCPUs (AMD EPYC).", "Our DFT code, r²SCAN single point with band energies, 3 runs (8 atoms): from 7 s (54 k-points, bands at 19 k-points) to 7 s (5×5×5 k-mesh, bands at 4 k-points) on 4 vCPUs (AMD EPYC), summing to 21 s.", "Our DFT code, HSE06 single point (8 atoms, 54 k-points): 21 s on 16 vCPUs (AMD EPYC).", "Our DFT code, r²SCAN DFPT Γ-point phonons, permittivity and Born charges with their ground state (8 atoms, 5×5×5 k-mesh, 7×7×7 k-mesh for the density and further k-points of its own for the field's response): 38 s on 16 vCPUs (AMD EPYC).", "pydefect, finite-size charge corrections, 32 runs: 2 to 4 s each on 4 vCPUs, summing to 77 s.", "Our DFT code, r²SCAN+rVV10 relaxation of a supercell's atoms, to compare its spins, 8 runs (48 atoms, 1 k-point): from 37 s (1 step) to 7.0 min (spin-polarised, 3 steps) on 4 vCPUs (Intel Xeon), summing to 26 min.", "Its runs, timed or not, include those on the perfect crystal, and any on an element, but not those behind its hull of competing phases."]}}